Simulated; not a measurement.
{"property": "adsorption energy beyond DFT", "adsorbate": "EtOH", "adsorbate_name": "ethanol", "adsorbate_formula": "C2H6O", "surface": "α-cristobalite SiO₂(101) with 4.9 single silanols per nm²", "series": ["Adsorption of water and the alcohols, ROH, on α-cristobalite SiO₂(101) with 4.9 single silanols per nm², changing the group R", "Adsorption of ethyl compounds, EtX, on α-cristobalite SiO₂(101) with 4.9 single silanols per nm², changing the head group X", "Adsorption of EtOH on hydroxylated crystalline oxides, changing the oxide", "Adsorption of EtOH on hydroxylated SiO₂, changing its form and face", "Adsorption of EtOH on the metals, nitrides and oxides that meet in selective deposition, changing the surface", "Adsorption of EtOH on α-cristobalite SiO₂(101), changing how the surface is ended"], "definition": "The energy of the slab with one adsorbate, less those of the relaxed clean slab and the free adsorbate, so that a negative one means binding. It has no zero-point, thermal or spin–orbit term.", "slab": "The slab was cut from the bulk crystal, with two sheets of tetrahedra. Its lowest layers are held at the bulk's places, and their cut bonds are capped with H. Its top was annealed with the learned potential PET-MAD-S 1.6, and r²SCAN+rVV10 then chose among several forms. Its cell has 64 O, 32 Si and 16 H, and one adsorbate on one side, which is 0.61 per nm².", "structures": "A value beyond DFT is from single points on r²SCAN+rVV10's lattice and structures, and not at its own minimum. The structure with the adsorbate is the lowest found in which it stays whole, from poses that learned potentials proposed. No atom of it is within bonding distance of the surface. It donates 1 hydrogen bond and accepts 2 hydrogen bonds.", "methods": {"RPA": "Exact exchange and the RPA's correlation on PBEsol's orbitals, with PAW, cutoffs of 570 eV for the orbitals and 200 eV for the response, and the DFT code's own corrections for that cutoff and for the mesh. It takes the whole slab, without spin, in a cell 24 Å high, with the Γ point, and the free adsorbate in a box. rSE adds renormalised single excitations.", "CCSD(T)-corrected": "The slab's value in RPA+rSE, plus CCSD(T)'s less RPA+rSE's on the slab's atoms that lie round the adsorbate, which are cut alike from the clean slab. With H on their 14 cut bonds they make the cluster H18O13Si8. CCSD(T) is MP2, extrapolated from triple- and quadruple-zeta sets with half of the counterpoise correction, plus its difference from MP2 in the smaller set, with frozen cores, frozen natural orbitals and a tolerance of 1 meV. The sets are correlation-consistent, with diffuse functions on O. The cluster's RPA is extrapolated like its MP2, and its functionals take the larger set.", "the functionals": "Plane-wave PAW DFT, with a dipole correction and Gaussian smearing of 0.01 eV, extrapolated to none. r²SCAN+rVV10 relaxed the slabs at a cutoff of 570 eV with the Γ point. rev-vdW-DF2, RPBE-D3, HSE06-D3 and ωB97M-V are self-consistent single points on those structures, at 510 eV (570 for ωB97M-V). D3 is the dftd3 library's, with zero damping for RPBE and Becke–Johnson damping for HSE06. The free adsorbate is in a box, at Γ, relaxed from a conformer that the learned potential OrbMol chose. The DFT code's cutoffs are the middle of a smooth edge, and its single points have its search for lower electronic states. The slab's runs have no spin, and that with the adsorbate was tested for a magnetic state."}, "known_errors": {"beyond DFT": "Against 14 measured energies of small molecules on hydroxylated silica, CCSD(T)-corrected erred by 0.43 eV (79%) on average, nearly all by binding too strongly, which missed our marks; r²SCAN+rVV10 erred by 0.51 eV (95%) in the same cases. All but one set a powder against the best site of one patch of glass, which is a hollow or a strained Si. In tests of convergence alone, a finer mesh or a higher response cutoff moved the RPA by 0.01 eV (1%) on average. A larger cluster moved the corrected value by 0.01 eV (1%). It also keeps the difference between RPA+rSE in plane waves and in Gaussians, which was 0.02 eV (2%) on average and 0.09 eV at most.", "the functionals": "Against 14 measured energies of small molecules on hydroxylated silica, r²SCAN+rVV10 failed our check. It missed them by 0.51 eV on average (95% of their mean), mostly binding too strongly, and changes between like cases by 0.30 eV (326%). The other methods' errors in the energies were 83% in rev-vdW-DF2, 78% in RPBE-D3, 101% in HSE06-D3 and 93% in ωB97M-V. All but one of those cases set a powder against the best site of a small patch of glass, which has deep hollows and strained Si. They leave out additions across a Si–O bond, by a rule made after the first results. On quartz, the one crystal, r²SCAN+rVV10's error was 5%. In 76 adsorptions of molecules on silicon and, less often, its oxide and nitride, mostly weak ones, the mean differences from our values corrected to CCSD(T) were 8% (0.05 eV) for r²SCAN+rVV10, 10% for rev-vdW-DF2, 12% for ωB97M-V, 15% for RPBE-D3 and 17% for HSE06-D3. In 70 random cases, two searches that were at least as thorough as this one differed by over 0.05 eV in five (by up to 1.2 eV, or about 50%), and in a sixth only one of them found a minimum with the molecule whole. So a lower structure is missed in a few per cent or more. In 25 cases, 1.3 to 2 times the area moved the energy by 0.02 eV on average (1%), and 0.19 at most. In 27 cases on nine crystalline faces, a slab half as thick again moved it by 0.01 eV on average (1%) and 0.08 at most, but on rutile TiO₂(110) the thickness moved it by up to 0.3 eV (12%)."}, "adsorption_energy_eV": {"CCSD(T)-corrected": -0.81, "RPA+rSE": -0.84, "RPA": -0.73, "r²SCAN+rVV10": -0.87, "rev-vdW-DF2": -0.82, "RPBE-D3": -0.72, "HSE06-D3": -0.84, "ωB97M-V": -0.81}, "agreement": "All the methods agree on the sign.", "by_how_much_each_binds_more_than_that_CCSD(T)_value_percent": {"RPA+rSE": 4, "RPA": -10, "r²SCAN+rVV10": 7, "rev-vdW-DF2": 1, "RPBE-D3": -11, "HSE06-D3": 4, "ωB97M-V": 0}, "parts_of_RPA+rSE_eV": {"without_correlation": -0.19, "RPA_correlation": -0.54, "single_excitations": -0.11}, "the_cluster": {"adsorption_energy_on_it_alone_eV": {"r²SCAN+rVV10": -0.78, "ωB97M-V": -0.71, "Hartree–Fock": -0.29, "MP2": -0.72, "RPA": -0.63, "RPA+rSE": -0.74, "CCSD(T)": -0.71}, "the_slab's_CCSD(T)_value_with_r²SCAN+rVV10_in_place_of_RPA+rSE_eV": -0.81, "whole_counterpoise_correction_of_extrapolated_MP2_eV": 0.012, "largest_T1_diagnostic": 0.012, "structure": {"about": "In Å, with z along the outward normal. The cluster's last 14 H are its caps.", "adsorbate": ["C 0.00 0.00 0.00", "C 1.40 -0.42 -0.37", "O 1.66 0.00 -1.72", "H -0.73 -0.45 -0.68", "H -0.10 1.08 -0.05", "H -0.23 -0.32 1.02", "H 2.14 0.03 0.29", "H 1.51 -1.51 -0.31", "H 2.54 -0.32 -1.99"], "cluster": ["O 0.86 -1.10 -5.62", "Si 1.65 0.31 -5.70", "Si 5.37 -2.87 -5.76", "O 0.67 1.54 -5.37", "O 4.36 -1.67 -5.39", "Si 2.73 4.44 -5.14", "Si -2.71 -1.99 -5.19", "O -1.25 -2.66 -5.12", "O -2.55 -0.43 -4.79", "O 1.13 -3.56 -4.73", "Si 0.22 -2.21 -4.62", "Si -3.34 0.96 -4.66", "O 2.85 0.35 -4.61", "Si 0.42 2.68 -4.23", "Si 4.18 -0.51 -4.28", "O 1.69 3.68 -4.17", "O 5.45 0.48 -4.19", "O 0.10 -1.69 -3.11", "O -3.10 1.62 -3.19", "H 0.71 -1.04 -2.70", "H -2.19 1.59 -2.85", "O 0.09 2.02 -2.79", "O 3.94 -1.19 -2.80", "H 0.72 1.39 -2.40", "H 3.98 -2.15 -2.75", "H 2.22 0.49 -7.06", "H 5.97 -2.63 -7.10", "H 4.63 -4.16 -5.80", "H 6.44 -2.87 -4.73", "H 2.28 4.24 -6.54", "H 4.09 3.88 -4.92", "H 2.84 5.89 -4.80", "H -3.22 -2.13 -6.58", "H -3.65 -2.70 -4.28", "H 1.07 -4.48 -4.97", "H -2.85 1.92 -5.69", "H -4.77 0.67 -4.89", "H -0.80 3.44 -4.60", "H 6.07 0.94 -4.76"]}}, "run_times": ["r²SCAN+rVV10 and ωB97M-V on capped clusters or the free adsorbate, in a quadruple-zeta basis, in the DFT code (48 atoms): 13 s on one H200.", "r²SCAN+rVV10 and ωB97M-V on capped clusters or the free adsorbate, in a quadruple-zeta basis, in the DFT code (9 atoms): 3 s on 16 vCPUs (AMD EPYC).", "MP2 on capped clusters or the adsorbate, in triple- and quadruple-zeta bases, in the DFT code (48 atoms): 143 s on one H200.", "MP2 on capped clusters or the adsorbate, in triple- and quadruple-zeta bases, in the DFT code (9 atoms): 4 s on 16 vCPUs (AMD EPYC).", "the RPA on PBEsol's orbitals, for capped clusters or the adsorbate, in triple- and quadruple-zeta bases, in the DFT code (48 atoms): 161 s on one H100.", "the RPA on PBEsol's orbitals, for capped clusters or the adsorbate, in triple- and quadruple-zeta bases, in the DFT code (9 atoms): 5 s on 16 vCPUs (AMD EPYC).", "CCSD(T) on capped clusters or the free adsorbate, in a triple-zeta basis, in the DFT code (48 atoms): 39 s on one H200.", "CCSD(T) on capped clusters or the free adsorbate, in a triple-zeta basis, in the DFT code (9 atoms): 4 s on 16 vCPUs (AMD EPYC).", "the RPA on PBEsol's orbitals, in the DFT code, 2 runs (112 to 121 atoms): 89 to 93 s each on one H200.", "the RPA on PBEsol's orbitals, for the free adsorbate, in the DFT code (9 atoms): 27 s on one H100."]}